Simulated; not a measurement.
{"material": "amorphous Zr₀.₇Zn₀.₃O₁.₂₄N₀.₃₁ on 4H-SiC", "family": "amorphous insulators on GaN and silicon carbide", "design": {"channel": "4H-SiC", "host": "Zr", "guest": "Zn", "share": 0.3, "nitrogen": 0.2}, "what": "one cell of amorphous Zr₀.₇Zn₀.₃O₁.₂₄N₀.₃₁", "formula": "Zn13Zr30N14O52", "method": "Quenched from the melt with the learned potential PET-MAD, which also gave the vibrations, and relaxed with its cell in r²SCAN (our DFT code). The gap with vibrations is from one snapshot, so its difference from the gap at rest is noisy. A gap is at Γ. It passes over one filled level for every 20 anions, and up to as many empty ones that are spread over fewer than ten atoms. The optical permittivity is from r²SCAN in VASP.", "check_against_measurements": {"summary": "Barriers for holes were compared with 18 photoemission values from three groups, mostly of simple oxides on GaN. A change of insulator within one group's values was 0.63 eV off, against 1.03 eV for predicting no change, but among the metal oxides alone it was hardly better than predicting no change. Barriers for electrons failed the same check (1.6 eV off, no better than no change), and oxynitrides, the interface's own dipole and the other properties are unchecked.", "properties": {"barrier for holes": {"bar": "missed, with an error in a change of 0.63 eV, where 0.5 was allowed and predicting no change gives 1.03", "least_change_taken_as_resolved": "0.65 eV"}}, "failed": {"barrier for electrons": "an error in a change of 1.63 eV, against a bar of 0.50 and 1.60 for predicting no change"}}, "known_limit": "Against 12 measured cases on GaN and SiC, ten of this method's conduction edges were within about 0.8 eV, as often high as low. MgO's was about 3 eV too low, and that of an oxide of Al and Ti 1.5 eV too high. So a change in the barrier for electrons between insulators was no better than predicting none.", "caveats": ["By our own rule, a cell is partly crystallised if its cations' strongest Bragg peak is over half a perfect crystal's. Glassy ones have 0.15 to 0.4 of it, and some lie between.", "The hybrid's gaps of these glasses can miss those of real films by about 2 eV either way. Silica's is 9.9 eV against a measured 8.9 (Afanas'ev and Stesmans, 2000), and MgO's barriers on GaN are 2.3 eV for holes and 0.1 for electrons, against a measured 1.2 and 2.8 (Supardan and colleagues, 2019)."], "quench_ps": 14.4, "partly_crystallised": false, "density_g_cm3": 5.549, "optical_permittivity_zz": 5.221, "gap_ev": {"r2scan": 3.148, "hse06": 4.033, "dielectric_dependent_pbe0": 4.298, "dielectric_dependent_pbe0_with_vibrations": 4.148}, "cations": {"Zn": {"anions_around": 3.923, "median_bond_angstrom": 1.984}, "Zr": {"anions_around": 6.233, "median_bond_angstrom": 2.155}}, "largest_force_left_ev_angstrom": 0.04, "structure_from_learned_potential": {"lattice_angstrom": [[11.135, 0.0, 0.0], [0.0, 11.135, 0.0], [0.0, 0.0, 11.135]], "sites_fractional": [["Zn", 0.3486, 0.2025, 0.385], ["O", 0.9515, 0.2332, 0.5002], ["Zr", 0.4154, 0.086, 0.9376], ["O", 0.394, 0.4247, 0.8829], ["O", 0.1716, 0.2531, 0.3443], ["O", 0.0282, 0.8336, 0.9059], ["O", 0.1732, 0.512, 0.9831], ["O", 0.8967, 0.7579, 0.3406], ["O", 0.2288, 0.7342, 0.0249], ["Zn", 0.5138, 0.591, 0.7336], ["O", 0.499, 0.2227, 0.8371], ["O", 0.1941, 0.2915, 0.1226], ["O", 0.7357, 0.6015, 0.2398], ["O", 0.784, 0.8977, 0.0138], ["Zn", 0.336, 0.3581, 0.0509], ["Zr", 0.503, 0.4326, 0.4428], ["O", 0.9927, 0.8225, 0.1338], ["O", 0.6217, 0.7924, 0.1586], ["Zr", 0.8125, 0.5731, 0.8617], ["Zr", 0.0859, 0.4429, 0.8354], ["Zr", 0.0203, 0.6309, 0.3866], ["O", 0.7099, 0.2476, 0.901], ["O", 0.4072, 0.8129, 0.3105], ["O", 0.0775, 0.641, 0.5937], ["O", 0.8851, 0.8965, 0.6862], ["O", 0.9817, 0.0705, 0.8384], ["O", 0.0422, 0.0403, 0.1635], ["Zr", 0.5757, 0.3708, 0.9348], ["O", 0.3315, 0.6472, 0.7714], ["Zr", 0.3452, 0.8283, 0.6941], ["O", 0.5264, 0.7495, 0.6501], ["O", 0.7473, 0.3088, 0.2289], ["N", 0.6416, 0.4827, 0.7961], ["O", 0.595, 0.9222, 0.3987], ["Zr", 0.889, 0.2486, 0.8628], ["Zr", 0.2029, 0.1132, 0.2004], ["Zr", 0.5516, 0.6041, 0.1664], ["O", 0.8158, 0.1758, 0.7036], ["O", 0.4564, 0.9346, 0.056], ["O", 0.3715, 0.9161, 0.8445], ["O", 0.6463, 0.9898, 0.6366], ["Zr", 0.1367, 0.4185, 0.2502], ["O", 0.9192, 0.9832, 0.4651], ["Zr", 0.9509, 0.9675, 0.0057], ["Zr", 0.815, 0.3109, 0.4043], ["N", 0.6777, 0.4132, 0.487], ["N", 0.3816, 0.962, 0.5572], ["O", 0.3911, 0.5155, 0.119], ["N", 0.1777, 0.4828, 0.426], ["Zr", 0.047, 0.6702, 0.0339], ["Zn", 0.9065, 0.5224, 0.6054], ["N", 0.8988, 0.412, 0.9779], ["Zr", 0.8467, 0.4719, 0.1444], ["Zr", 0.0037, 0.9196, 0.3107], ["Zn", 0.7413, 0.574, 0.4196], ["N", 0.9044, 0.4902, 0.4353], ["O", 0.7013, 0.1535, 0.4312], ["Zr", 0.3858, 0.3026, 0.7055], ["Zr", 0.5165, 0.7481, 0.455], ["O", 0.6814, 0.7436, 0.8401], ["Zr", 0.5471, 0.0757, 0.5133], ["N", 0.2431, 0.061, 0.0212], ["O", 0.8897, 0.1519, 0.0318], ["Zr", 0.0129, 0.769, 0.7317], ["Zr", 0.3379, 0.6046, 0.9573], ["N", 0.8471, 0.6586, 0.6963], ["N", 0.0327, 0.5704, 0.2047], ["O", 0.9709, 0.3414, 0.2348], ["Zr", 0.6453, 0.1313, 0.762], ["Zn", 0.1497, 0.1144, 0.8775], ["O", 0.0151, 0.6145, 0.8508], ["O", 0.4199, 0.4756, 0.6074], ["Zn", 0.2711, 0.892, 0.0021], ["O", 0.4602, 0.3162, 0.3159], ["O", 0.9251, 0.4072, 0.7429], ["O", 0.1297, 0.789, 0.3713], ["Zr", 0.7249, 0.7918, 0.6662], ["Zn", 0.5734, 0.2559, 0.2016], ["Zr", 0.809, 0.7677, 0.1742], ["Zn", 0.6568, 0.3824, 0.6544], ["Zn", 0.0094, 0.2795, 0.0726], ["Zn", 0.7821, 0.1242, 0.1624], ["O", 0.1492, 0.0174, 0.3633], ["O", 0.6966, 0.7245, 0.4974], ["N", 0.3119, 0.2401, 0.5478], ["Zr", 0.2785, 0.8956, 0.408], ["Zn", 0.7593, 0.9913, 0.3928], ["O", 0.4982, 0.6862, 0.9964], ["N", 0.3661, 0.0554, 0.2944], ["Zr", 0.2432, 0.5674, 0.5748], ["N", 0.5191, 0.5913, 0.356], ["N", 0.5512, 0.2287, 0.6238], ["O", 0.1081, 0.1338, 0.6305], ["O", 0.1657, 0.8548, 0.6792], ["Zn", 0.2726, 0.0781, 0.6274], ["Zr", 0.6083, 0.8456, 0.9709], ["O", 0.6397, 0.4674, 0.0759], ["O", 0.3304, 0.7214, 0.5197], ["O", 0.2983, 0.1538, 0.7913], ["Zr", 0.5062, 0.9558, 0.2292], ["O", 0.467, 0.2421, 0.0562], ["O", 0.1887, 0.4097, 0.6819], ["Zr", 0.9432, 0.0701, 0.6223], ["Zr", 0.1311, 0.294, 0.52], ["O", 0.8292, 0.9619, 0.2362], ["O", 0.5899, 0.0085, 0.8843], ["O", 0.0801, 0.2763, 0.8998], ["O", 0.6188, 0.088, 0.1877], ["N", 0.8493, 0.646, 0.0339]]}, "structure_after_r2scan": {"lattice_angstrom": [[11.192, -0.149, -0.003], [-0.149, 10.883, 0.216], [-0.003, 0.216, 11.343]], "sites_fractional": [["Zn", 0.3446, 0.1987, 0.3812], ["O", 0.9558, 0.2364, 0.4955], ["Zr", 0.4136, 0.076, 0.9348], ["O", 0.4022, 0.4261, 0.8891], ["O", 0.1767, 0.267, 0.3289], ["O", 0.042, 0.8475, 0.9091], ["O", 0.1696, 0.5124, 0.9692], ["O", 0.8999, 0.7436, 0.3306], ["O", 0.2327, 0.7354, 0.0144], ["Zn", 0.5102, 0.5878, 0.74], ["O", 0.5031, 0.2192, 0.8323], ["O", 0.2042, 0.29, 0.1141], ["O", 0.7258, 0.5846, 0.243], ["O", 0.7818, 0.8965, 0.0166], ["Zn", 0.3459, 0.3436, 0.0335], ["Zr", 0.5, 0.4155, 0.4559], ["O", 0.9901, 0.8265, 0.1318], ["O", 0.6185, 0.7831, 0.1656], ["Zr", 0.804, 0.5782, 0.8629], ["Zr", 0.0923, 0.4656, 0.8125], ["Zr", 0.0414, 0.6237, 0.3733], ["O", 0.7066, 0.2001, 0.9035], ["O", 0.4028, 0.8122, 0.3178], ["O", 0.0938, 0.6057, 0.6578], ["O", 0.8878, 0.9023, 0.6913], ["O", 0.9764, 0.081, 0.8456], ["O", 0.0391, 0.0462, 0.1669], ["Zr", 0.6041, 0.3532, 0.9373], ["O", 0.3368, 0.6462, 0.7773], ["Zr", 0.3476, 0.8297, 0.6939], ["O", 0.5278, 0.7512, 0.6509], ["O", 0.7769, 0.2999, 0.2452], ["N", 0.6367, 0.4795, 0.7945], ["O", 0.589, 0.9225, 0.3975], ["Zr", 0.8785, 0.2543, 0.862], ["Zr", 0.207, 0.1125, 0.1933], ["Zr", 0.5413, 0.5905, 0.1839], ["O", 0.8145, 0.1835, 0.7005], ["O", 0.4705, 0.9375, 0.0537], ["O", 0.352, 0.916, 0.8421], ["O", 0.6499, 0.9874, 0.6273], ["Zr", 0.1898, 0.4469, 0.2261], ["O", 0.9155, 0.9828, 0.4643], ["Zr", 0.9481, 0.9776, 0.0109], ["Zr", 0.8103, 0.3142, 0.4186], ["N", 0.6775, 0.4209, 0.4909], ["N", 0.3783, 0.9692, 0.5557], ["O", 0.3552, 0.5059, 0.1381], ["N", 0.1859, 0.4907, 0.4281], ["Zr", 0.0529, 0.6748, 0.0404], ["Zn", 0.9129, 0.5298, 0.6053], ["N", 0.7982, 0.4037, 0.9635], ["Zr", 0.821, 0.4577, 0.1314], ["Zr", 0.9978, 0.92, 0.316], ["Zn", 0.7586, 0.5829, 0.4218], ["N", 0.9146, 0.4914, 0.4416], ["O", 0.7067, 0.1514, 0.4396], ["Zr", 0.3864, 0.304, 0.7089], ["Zr", 0.5141, 0.7425, 0.4578], ["O", 0.688, 0.7382, 0.8428], ["Zr", 0.5471, 0.0785, 0.5097], ["N", 0.2374, 0.0628, 0.0151], ["O", 0.8936, 0.1618, 0.0387], ["Zr", 0.0141, 0.7714, 0.7406], ["Zr", 0.3366, 0.6018, 0.9586], ["N", 0.8503, 0.663, 0.692], ["N", 0.1034, 0.6058, 0.2104], ["O", 0.9938, 0.4062, 0.1658], ["Zr", 0.6424, 0.1221, 0.7541], ["Zn", 0.1444, 0.1381, 0.876], ["O", 0.9999, 0.62, 0.8669], ["O", 0.423, 0.4814, 0.6121], ["Zn", 0.2175, 0.8987, 0.9588], ["O", 0.4709, 0.3121, 0.3193], ["O", 0.9216, 0.4175, 0.7555], ["O", 0.1189, 0.7931, 0.4035], ["Zr", 0.7248, 0.7928, 0.6645], ["Zn", 0.5653, 0.2586, 0.194], ["Zr", 0.8061, 0.7608, 0.1757], ["Zn", 0.6623, 0.3891, 0.6561], ["Zn", 0.0305, 0.2748, 0.0718], ["Zn", 0.7877, 0.129, 0.1716], ["O", 0.1491, 0.0194, 0.3583], ["O", 0.695, 0.7259, 0.4979], ["N", 0.3178, 0.2532, 0.5374], ["Zr", 0.2782, 0.8983, 0.4118], ["Zn", 0.755, 0.986, 0.3931], ["O", 0.5023, 0.67, 0.0066], ["N", 0.3651, 0.0546, 0.2884], ["Zr", 0.2518, 0.5623, 0.5805], ["N", 0.5039, 0.5834, 0.3641], ["N", 0.5478, 0.2302, 0.618], ["O", 0.1075, 0.1327, 0.6218], ["O", 0.1679, 0.8458, 0.6772], ["Zn", 0.2712, 0.0859, 0.6236], ["Zr", 0.6086, 0.8368, 0.974], ["O", 0.604, 0.4331, 0.1064], ["O", 0.3304, 0.7255, 0.526], ["O", 0.2929, 0.1578, 0.7871], ["Zr", 0.5046, 0.9547, 0.2269], ["O", 0.4689, 0.223, 0.0489], ["O", 0.2028, 0.3962, 0.6839], ["Zr", 0.9403, 0.0765, 0.6175], ["Zr", 0.1369, 0.3008, 0.4993], ["O", 0.8268, 0.9583, 0.24], ["O", 0.5772, 0.9828, 0.8607], ["O", 0.0634, 0.299, 0.8998], ["O", 0.6231, 0.0941, 0.2017], ["N", 0.8532, 0.6363, 0.0459]]}, "run_times": ["r²SCAN and HSE06 on the channel's crystal in our DFT code (8 atoms): 8 s on 16 vCPUs (Intel Xeon).", "melt, quench and vibrations of the glass with PET-MAD, 6 runs (109 atoms): 2,217 to 3,262 s each on 4 vCPUs (AMD EPYC).", "r²SCAN relaxation of the glass in our DFT code, 6 runs (109 atoms): 235 to 1,387 s each on 16 vCPUs (AMD EPYC, Intel Xeon).", "levels of the glass in our DFT code, once with HSE06 and twice with dielectric-dependent PBE0, 6 runs (109 atoms): 264 to 502 s each on 16 vCPUs (AMD EPYC, Intel Xeon).", "melt and quench of the insulator on the channel with PET-MAD, 10 runs (281 atoms): 1,092 to 2,116 s each on 16 vCPUs (AMD EPYC, Intel Xeon).", "r²SCAN relaxation of the stack in our DFT code, 10 runs (377 atoms): 192 to 466 s each on 16 vCPUs (AMD EPYC, Intel Xeon)."]}